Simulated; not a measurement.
{"formula": "GdSbTe3", "space_group": "R3m", "property": "magnetic ground state among collinear orders", "method": {"name": "r²SCAN+rVV10", "program": "dft", "known_error": "On compounds whose moments are Gd's in our tests, it told rightly whether a magnet has a net moment or is an antiferromagnet in 74 of 88, and gave a net moment to 14 of the 68 antiferromagnets. Its competing phases and elements may have used any of our builds. Put on one zero, their energies agreed within 0.13 meV per atom in nine of ten, but about one magnetic run in fifty ended in another state."}, "notes": ["The moments are spins alone, and a site's is that within a sphere whose radius is about 0.4 of its atom's shortest bond.", "The values with spin–orbit coupling rest on a further run, with no atom moved and the spins started along c. All the others leave it out.", "Without spin–orbit coupling, a narrow gap in r²SCAN+rVV10 of a compound of Sb, Te, Hg or Tl can be too wide as well as too narrow.", "With spin–orbit coupling a gap in r²SCAN+rVV10 is usually too narrow, so it needn't be nearer the real one than the gap without.", "The nearest spins form triangles, whose three spins can't all be opposed. So a non-collinear order, which this search leaves out, may be lower."], "caution": "Some of these results are doubtful; see the notes after them.", "structure": {"cell": {"a": 4.332, "c": 31.125}, "sites": [["Gd", "3a", 0, 0, 0], ["Sb", "3a", 0, 0, 0.2027], ["Te", "3a", 0, 0, 0.3872], ["Te", "3a", 0, 0, 0.6035], ["Te", "3a", 0, 0, 0.8172]], "relaxed_in": "r²SCAN+rVV10", "starting_structure": "a calculated one, made by putting other elements into a structure from the Materials Project or the Crystallography Open Database and relaxing it with the learned potential PET-OMat"}, "values": {"magnetic_order": "antiferromagnetic", "kind_of_order_is_decided_in_this_method": false, "net_moment_μB_per_formula_unit": 0.0, "site_moments_μB": {"Gd": [7.04, -7.04]}, "with_spin_orbit": {"sizes_of_spin_moments_μB": {"Gd": 7.01}}, "without_it_on_the_same_k_points": {"sizes_of_spin_moments_μB": {"Gd": 7.04}}, "list_of_orders": [{"order": "the ground state's order (spins opposed in 2/3 of the Gd–Gd pairs at 4.33 Å, 1/3 at 7.50 Å and 2/3 at 10.59 Å)", "energy_meV_per_magnetic_atom": -1.0}, {"order": "spins opposed in 2/3 of the Gd–Gd pairs at 4.33 Å, 2/3 at 7.50 Å and 1/3 at 10.59 Å", "energy_meV_per_magnetic_atom": -0.8}, {"order": "spins opposed in 2/3 of the Gd–Gd pairs at 4.33 Å, 2/3 at 7.50 Å and 2/3 at 10.59 Å", "energy_meV_per_magnetic_atom": -0.8}, {"order": "spins opposed in none of the Gd–Gd pairs at 4.33 Å, none at 7.50 Å and all at 10.59 Å", "energy_meV_per_magnetic_atom": -0.7}, {"order": "parallel spins", "energy_meV_per_magnetic_atom": 0}]}, "ground_state": {"method": "r²SCAN+rVV10", "program": "dft", "energy_above_hull_meV_per_atom": 36}, "notes_on_the_results": {"notes": ["By their coarse meshes of k-points, the list's energies can be several meV off.", "The magnetic order is undecided, since the lowest states are too close to rank with confidence. One of them has a net moment of 7.0 μB per formula unit, and the values are for another. Spins are opposed in 2/3 of the Gd–Gd pairs at 4.33 Å.", "This is the lowest state found from five collinear starts. The list's distances and energies, per Gd, are from rougher runs with fewer k-points, on the structure relaxed from parallel spins. With the two compared states relaxed and with the full k-points, this state lies 0.8 meV per Gd below parallel spins. In the rougher runs, an opposed order at −0.8 meV per Gd has a gap in r²SCAN+rVV10 that is 0.11 eV wider than parallel spins'.", "The ground state's band edges weren't searched for again with spin–orbit coupling, so its gap with that may be too wide."]}}